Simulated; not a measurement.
{"formula": "ZnTa2O6", "space_group": "Pbcn", "property": "point defect", "of": {"defect": "Li on Zn's site"}, "method": {"name": "DD-RSH-CAM supercell at one k-point, with the atoms held where r²SCAN left them after a search in PBEsol, and corrected for its size", "program": "VASP 6.6.1, with our DFT code for the band gap and the permittivities, and pydefect 0.10.1 for the correction", "known_error": "Four deep acceptors' levels were 0.4 to 1.2 eV deeper than measured."}, "notes": ["Charges from +1 to −1 were calculated, in a supercell of 144 atoms whose images lie 10.1 Å apart. There, at one mean-value k-point, away from Γ, VASP relaxed nine defect structures with PBEsol, and then, with r²SCAN, the best at each charge that the defect held. A relaxation stops, often at its first step in the second functional, once it is predicted to gain under 4 meV more in the first or 8 meV in the second, and that gain is counted. One that runs out of steps may have up to 50 meV left. The size correction (after Kumagai and Oba) uses a static permittivity of 27 to 52 by axis.", "This Li has no valence electron left to give once the defect's charge is −1, so at +1 the further holes are on the host's atoms. Only the nearest neighbours are listed, so longer bonds may be left out.", "The remaining notes are on the crystal's structure and ground state.", "In a wide-gap oxide of Ti, V, Nb, Ta, Mo or W, the gap in r²SCAN is typically 0 to 15% below the measured edge of absorption, by our tests."], "caution": "Some of these results are doubtful; see the notes after them.", "values": {"host_band_gap_eV": 5.76, "stable_charges": null, "transition_levels": [{"charges": "+1/0", "above_valence_band_eV": null, "below_conduction_band_eV": null}, {"charges": "0/-1", "above_valence_band_eV": 1.66, "below_conduction_band_eV": 4.09}]}, "structure": {"cell": {"a": 4.707, "b": 17.119, "c": 5.059}, "sites": [["Zn", "4c", 0, 0.1022, 0.25], ["Ta", "4c", 0, 0.444, 0.25], ["Ta", "4c", 0, 0.7802, 0.25], ["O", "8d", 0.2187, 0.4646, 0.5719], ["O", "8d", 0.2299, 0.1286, 0.5987], ["O", "8d", 0.239, 0.2106, 0.0738]], "relaxed_in": "r²SCAN", "starting_structure": "a measured one from the Crystallography Open Database"}, "ground_state": {"method": "r²SCAN", "program": "our DFT code", "energy_above_hull_meV_per_atom": 0, "magnetic_order": "none"}, "notes_on_the_results": {"notes": ["VASP then ran DD-RSH-CAM on four of the defect's structures and on the perfect cell, with the atoms held. Those are the states that were stable in r²SCAN or might become so, and the hybrid hasn't tested any other charge. The valence-band top is the perfect cell's highest level, moved by r²SCAN's step from its k-point to the true top, and the gap of 5.8 eV is DD-RSH-CAM's by our DFT code. These values leave out spin–orbit coupling, which narrows the ground state's gap by 0.09 eV. DD-RSH-CAM's share of exact exchange falls from 100% at short range to 20% at long range, which is the inverse of the crystal's electronic permittivity, and is half way between at 0.3 Å. Where a band edge is made of d levels whose shell isn't full, DD-RSH-CAM's gap can be far too wide: by 1 to 3 eV in the monoxides from MnO to NiO (Liu et al., 2020, J. Phys.: Condens. Matter 32, 015502). In our tests it is 0.7 eV too wide in TiO₂, whose shell is empty, and in LiCoO₂, whose cobalt has no moment, it is 6.5 eV where HSE06 gives 4.2.", "The study in r²SCAN has these doubts. At a charge of +1, but for the move of the valence-band top to HSE06's, holes are bound hardly more deeply than in the perfect crystal, if at all, and may lie on the host. So that charge isn't counted. Whether a charge more positive than −1 is stable isn't known, since that turns on an energy that this method can't give. The hybrid ran only on its structures, so a level beside a charge of +1 isn't settled here either.", "As the Fermi level rises through the gap, the defect's charge seems to go from +1 to 0, then −1. (+1/0) isn't settled, and came out 1.58 eV above the valence-band top and 4.17 eV below the conduction-band bottom. (0/−1) lies 1.66 eV above the valence-band top and 4.09 eV below the conduction-band bottom.", "Counting from the valence-band top, the study from r²SCAN's energies, in HSE06's gap of 4.7 eV, has (+1/−1) at 0.84 eV. That puts (+1/−1) 3.81 eV below HSE06's conduction-band bottom. Not all of that study's levels are settled.", "At a charge of −1, it has 6 O at 1.97 to 2.39 Å, where Zn had 6 O at 1.97 to 2.35 Å. At a charge of 0, with one unpaired electron and 77% of the atoms' spin on one O, it has 6 O at 1.95 to 2.38 Å, where Zn had 6 O at 1.97 to 2.35 Å. At a charge of +1, it has 6 O at 1.97 to 2.33 Å, where Zn had 6 O at 1.97 to 2.35 Å, and 2 O atoms have moved 0.6 to 0.7 Å off their sites, and two O have formed a bond of 1.52 Å.", "At a charge of +1, DD-RSH-CAM leaves a force of 1.2 eV/Å, net of any in the perfect cell, on an atom, so that state might gain up to some tenths of an eV by relaxing."]}, "run_times": {"this_property": ["Our DFT code, r²SCAN DFPT permittivity and Born charges with their ground state (36 atoms, 24 k-points, further k-points of its own for the field's response): 33 s on 16 vCPUs (AMD EPYC).", "Our DFT code, RPA@r²SCAN dielectric matrix at one q-point with its ground state (36 atoms, 4 k-points, 1,701 empty bands, 150 eV screening cutoff): 1.9 min on 16 vCPUs (AMD EPYC).", "Our DFT code, DD-RSH-CAM single point (36 atoms, 18 k-points): 2.2 min on 16 vCPUs (AMD EPYC).", "Our DFT code, DD-RSH-CAM's screened stand-in single point with band energies (36 atoms, 18 k-points, bands at 5 k-points): 4.8 min on 16 vCPUs (AMD EPYC).", "Our DFT code, r²SCAN single point (36 atoms, 24 k-points): 17 s on 4 vCPUs (AMD EPYC).", "Our DFT code, HSE06 single point with band energies (36 atoms, 18 k-points, bands at 5 k-points): 3.6 min on 16 vCPUs (AMD EPYC).", "Our DFT code, r²SCAN single point with band energies (36 atoms, 50 k-points, bands at 4 k-points): 11 s on 16 vCPUs (AMD EPYC).", "Our DFT code, r²SCAN DFPT Γ-point phonons, permittivity and Born charges with their ground state (36 atoms, 24 k-points, further k-points of its own for the field's response): 2.3 min on 16 vCPUs (AMD EPYC).", "pydefect, finite-size charge corrections, 18 runs: 2 to 8 s each on 4 vCPUs (AMD EPYC), summing to 66 s.", "Its runs, timed or not, include those on the perfect crystal, and the semilocal search for the defect's structures."]}}